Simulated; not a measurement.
{"formula": "MgCd3S4", "space_group": "P-43m", "property": "point defect", "of": {"defect": "interstitial Cd"}, "method": {"name": "HSE06 supercell at one k-point, with the atoms held where r²SCAN+rVV10 left them after a search in PBEsol, and corrected for its size", "program": "VASP 6.6.1, with our DFT code for the band gap and the permittivities, and pydefect 0.10.1 for the correction", "known_error": "This sort of defect wasn't checked systematically, but donors' levels deeper than 0.1 eV were 0.3 eV from measured ones on average, and anion vacancies' 0.5 eV."}, "notes": ["Charges from +2 to 0 were calculated, in a supercell of 48 atoms whose images lie 10.0 Å apart. There, at one mean-value k-point, away from Γ, VASP relaxed seven defect structures with PBEsol, and then, with r²SCAN+rVV10, the best at each charge that the defect held. A relaxation stops, often at its first step in the second functional, once it is predicted to gain under 4 meV more in the first or 8 meV in the second, and that gain is counted. One that runs out of steps may have up to 50 meV left. The size correction (after Kumagai and Oba) uses a static permittivity of 8.1.", "Only its likeliest places were calculated, so a lower one may have been missed. Only the nearest neighbours are listed, so longer bonds may be left out.", "The remaining notes are on the crystal's structure and ground state.", "The gap in r²SCAN+rVV10 is typically 20 to 30% too narrow, by our tests."], "caution": "Some of these results are doubtful; see the notes after them.", "structure": {"cell": {"a": 5.798}, "sites": [["Mg", "1a", 0, 0, 0], ["Cd", "3c", 0, 0.5, 0.5], ["S", "4e", 0.2435, 0.2435, 0.2435]], "relaxed_in": "r²SCAN+rVV10", "starting_structure": "a calculated one from the Alexandria database"}, "values": {"host_band_gap_eV": 2.7, "stable_charges": [2, 0], "further_charges_may_be_stable": true, "transition_levels": [{"charges": "+2/0", "above_valence_band_eV": 2.53, "below_conduction_band_eV": 0.17}]}, "ground_state": {"method": "r²SCAN+rVV10", "program": "our DFT code", "energy_above_hull_meV_per_atom": 17, "magnetic_order": "none"}, "notes_on_the_results": {"notes": ["VASP then ran HSE06 on three of the defect's structures and on the perfect cell, with the atoms held. Those are the states that were stable in r²SCAN or might become so, and the hybrid hasn't tested any other charge. The valence-band top is the perfect cell's highest level, moved by r²SCAN's step from its k-point to the true top, and the gap of 2.7 eV is HSE06's by our DFT code.", "As the Fermi level rises through the gap, the defect's charge goes from +2 to 0. (+2/0) lies 2.53 eV above the valence-band top and 0.17 eV below the conduction-band bottom. It takes more than one electron at once, but there the charge +1 lies 0.07 eV higher, so near that a negative U isn't shown. No negative state was found to be stable in the gap.", "Counting from the valence-band top, the study from r²SCAN+rVV10's energies, in the same gap, has (+2/0) at 2.36 eV.", "At a charge of +2, it has 4 S at 2.51 Å. At a charge of 0, it has 4 S at 2.85 Å and 6 Cd at 2.90 to 2.95 Å.", "No run was made at a negative charge, since the search stops where PBEsol shows no level of the defect's own for more electrons, so such a state isn't ruled out.", "HSE06 often makes so wide a gap too narrow, by a few tenths of an eV or, in the widest, by over 2 eV, so levels may lie further from one edge or both than is given, and one just inside the true gap may be missed."]}, "run_times": {"this_property": ["Our DFT code, r²SCAN single point, 2 runs (8 atoms): 6 s (54 k-points) and 8 s (256 k-points) on 4 vCPUs (AMD EPYC).", "Our DFT code, r²SCAN single point with band energies, 3 runs (8 atoms): from 7 s (54 k-points, bands at 2 k-points) to 9 s (54 k-points, bands at 19 k-points) on 4 vCPUs (AMD EPYC), summing to 24 s.", "Our DFT code, HSE06 single point (8 atoms, 54 k-points): 14 s on 16 vCPUs (AMD EPYC).", "Our DFT code, r²SCAN DFPT Γ-point phonons, permittivity and Born charges with their ground state (8 atoms, 5×5×5 k-mesh, further k-points of its own for the field's response): 25 s on 16 vCPUs (AMD EPYC).", "pydefect, finite-size charge corrections, 9 runs: 1 to 3 s each on 4 vCPUs (AMD EPYC), summing to 19 s.", "Its runs, timed or not, include those on the perfect crystal, and the semilocal search for the defect's structures."]}}